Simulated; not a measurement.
{"formula": "Sc4Ag3Ga2", "space_group": "C2/m", "property": "magnetic ground state among collinear orders", "method": {"name": "r²SCAN", "program": "dft", "known_error": "On metals with no moment on V to Ni or in an f shell in our tests, it told rightly whether a magnet has a net moment or is an antiferromagnet in 4 of 7, gave moments to 7 of 18 that have no magnetic order, and made weak magnets' moments several times too large. Its competing phases and elements may have used any of our builds. Put on one zero, their energies agreed within 0.13 meV per atom in nine of ten, but about one magnetic run in fifty ended in another state."}, "notes": ["The moments are spins alone, and a site's is that within a sphere whose radius is about 0.4 of its atom's shortest bond.", "A label such as Sc1 counts that element's sites, in the structure's order.", "r²SCAN can give a metal moments that are too large, or that the real one lacks, and can choose the wrong order."], "caution": "Some of these results are doubtful; see the notes after them.", "structure": {"cell": {"a": 8.258, "b": 4.752, "c": 8.802, "beta": 90.45}, "sites": [["Sc", "4i", 0.0014, 0, 0.3268], ["Sc", "4i", 0.3339, 0, 0.1149], ["Ag", "2a", 0, 0, 0], ["Ag", "4i", 0.3336, 0, 0.4585], ["Ga", "4i", 0.3317, 0, 0.7746]], "relaxed_in": "r²SCAN", "starting_structure": "a calculated one from the Alexandria database"}, "values": {"magnetic_order": "antiferromagnetic", "kind_of_order_is_decided_in_this_method": true, "net_moment_μB_per_formula_unit": 0.0, "site_moments_μB": {"Sc1": [0.28, -0.28]}, "list_of_orders": [{"order": "the ground state's order (spins opposed in 2/3 of the Sc1–Sc1 pairs at 4.76 Å and none at 5.76 Å)", "energy_meV_per_magnetic_atom": -4.1}, {"order": "spins opposed in 2/3 of the Sc1–Sc1 pairs at 4.76 Å and all at 5.76 Å", "energy_meV_per_magnetic_atom": -3.9}, {"order": "spins opposed in none of the Sc1–Sc1 pairs at 4.76 Å and all at 5.76 Å", "energy_meV_per_magnetic_atom": -0.9}, {"order": "parallel spins", "energy_meV_per_magnetic_atom": 0}]}, "ground_state": {"method": "r²SCAN", "program": "dft", "energy_above_hull_meV_per_atom": 107}, "notes_on_the_results": {"notes": ["By their coarse meshes of k-points, the list's energies can be several meV off.", "The crystal's structure is within 0.1 Å of space group P-3m1.", "Spins are parallel out to 3.05 Å, and opposed in 2/3 of the Sc1–Sc1 pairs at 4.76 Å and in all at 5.62 Å. The spins form alternating (100) layers, 4.1 Å apart.", "This is the lowest state found from nine collinear starts. The list's distances and energies, per magnetic atom, are from rougher runs with fewer k-points, on the structure relaxed from parallel spins. With the two compared states relaxed and with the full k-points, this state lies 4.1 meV per magnetic atom below parallel spins. The list leaves out the state without moments, which lies at +55. The atoms that count as magnetic here are half of the Sc."]}}